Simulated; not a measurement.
{"material": "amorphous Al₆₅Pb₂₅Si₁₀ oxide", "nominal_atomic_percent": {"Al": 26.8, "O": 58.76, "Pb": 10.31, "Si": 4.12}, "how_its_cells_were_made": "The learned potential PET-MAD-S 1.6 cooled 6 melts of about 97 atoms (starting temperature 3300 to 3900 K) at 72 to 85 K/ps, with its pressure corrected to DFT's, to 45% of their starting temperature, and then to 300 K in a few ps. VASP, in r²SCAN+rVV10 without spin, then relaxed each glass's atoms and volume at 0 K. Springs kept the hot anions from pairing. So fast a quench leaves more disorder than a real glass has, and the composition may really crystallise or unmix.", "cell": "Number 1 of 6. One cell's values scatter about the glass's.", "atoms_in_the_cell": {"Al": 26, "O": 57, "Pb": 10, "Si": 4}, "structure": {"method": "A learned potential's quench, last relaxed in r²SCAN+rVV10 by our DFT code.", "cubic_cell_side_angstrom": 11.141, "positions_angstrom": {"Al": [[3.86, 8.62, 5.6], [4.69, 6.96, 9.46], [6.32, 0.34, 1.03], [6.8, 3.36, 1.78], [7.18, 10.94, 9.11], [5.72, 6.07, 6.78], [4.25, 5.6, 1.16], [0.27, 9.83, 1.65], [1.53, 5.45, 1.06], [6.4, 3.52, 5.0], [2.81, 1.59, 10.27], [5.69, 7.1, 3.75], [7.72, 1.03, 3.59], [11.07, 7.18, 3.31], [1.14, 5.64, 5.99], [2.41, 8.16, 10.81], [8.57, 5.38, 2.92], [2.78, 6.68, 3.58], [8.73, 4.93, 6.12], [1.45, 2.6, 6.21], [9.92, 2.9, 4.88], [9.01, 0.34, 0.53], [1.26, 0.44, 8.56], [4.33, 10.24, 9.86], [10.5, 7.43, 6.51], [8.04, 1.79, 6.95]], "O": [[0.84, 4.15, 6.74], [6.98, 4.97, 5.99], [10.92, 8.88, 3.02], [5.91, 8.79, 3.33], [4.81, 10.86, 0.29], [4.65, 10.16, 5.16], [8.14, 4.41, 1.53], [6.94, 2.71, 3.47], [3.11, 2.9, 5.69], [2.74, 8.19, 4.36], [3.23, 6.53, 8.6], [6.03, 6.75, 8.35], [3.04, 8.72, 7.15], [9.35, 6.25, 6.99], [4.17, 2.16, 9.33], [8.46, 9.86, 8.53], [9.71, 6.57, 2.45], [2.63, 5.46, 4.99], [4.9, 4.22, 4.43], [7.45, 1.47, 8.57], [10.03, 10.01, 0.55], [1.65, 1.05, 6.98], [0.32, 4.58, 0.22], [0.43, 2.37, 4.81], [1.32, 6.36, 2.62], [9.97, 1.76, 0.24], [2.76, 11.05, 9.46], [1.0, 6.97, 7.19], [10.91, 10.69, 8.55], [7.2, 10.84, 4.61], [9.08, 3.19, 6.49], [9.24, 4.5, 4.38], [7.98, 0.37, 1.98], [1.21, 1.93, 9.58], [2.7, 6.57, 0.35], [6.38, 2.08, 0.66], [9.31, 1.51, 4.07], [9.2, 0.48, 6.69], [5.55, 10.55, 8.67], [5.55, 0.19, 2.76], [4.32, 6.54, 2.73], [4.06, 8.53, 10.16], [8.01, 7.84, 0.18], [0.62, 0.21, 2.43], [1.44, 8.3, 9.36], [10.12, 9.1, 6.6], [7.51, 10.97, 10.82], [5.15, 7.25, 5.49], [1.7, 9.24, 0.83], [7.2, 6.35, 3.4], [2.62, 1.57, 0.86], [2.85, 4.46, 1.61], [5.32, 4.23, 1.61], [4.47, 4.85, 6.9], [5.26, 6.1, 10.9], [0.01, 6.67, 5.0], [6.54, 2.17, 6.09]], "Pb": [[4.4, 0.96, 7.07], [3.2, 10.71, 2.01], [6.05, 3.05, 9.72], [7.53, 5.88, 10.57], [10.59, 3.33, 9.77], [11.1, 11.11, 4.62], [9.76, 8.47, 10.03], [0.41, 2.37, 1.76], [8.31, 8.5, 2.3], [3.85, 2.79, 2.58]], "Si": [[2.22, 7.67, 8.08], [3.77, 4.35, 5.57], [5.82, 10.26, 4.01], [9.69, 10.35, 7.54]]}}, "density": {"method": "The volume that VASP's r²SCAN+rVV10 gave after the learned potential's quench.", "known_error": "It was 4% from the measured density (root mean square) in 45 oxide glasses and dense films.", "g_per_cm3": 4.56}, "thermal_conductivity": {"method": "Calculated by the harmonic theory of Allen and Feldman, in r²SCAN+rVV10 without spin, by our plane-wave PAW DFT code. That relaxed the cell's atoms again at its volume, to 0.003 eV/Å, and found its force constants by perturbation theory, at 500 eV and Γ. They were interpolated to 4×4×4 wavevectors, with the long-ranged forces of the Born charges. A mode's diffusivity sums its couplings to the others by the heat flux, and we gave that sum's delta function a Gaussian's standard deviation of 1.3 meV, which is four spacings of the lower half of the modes. The modes have Bose–Einstein statistics, and the structure is frozen at every temperature. Anharmonicity, the long free paths of sound waves, any electrons' heat and a film's interfaces are left out.", "known_error": "It usually reads low, and it failed its check on films. For about 55 bulk oxide glasses at room temperature, it gave a median 0.8 of the measured value, and 0.65 to 1.1 for eight in ten. About a quarter of those were measured as diffusivities, which we multiplied by our own heat capacities. For 19 oxide and nitride films the median was 0.8 too, but that range was 0.5 to 1.6, and it predicted the changes between one laboratory's films no better than assuming none. In–Zn and In–Ga–Zn oxides read 0.45 to 0.75, and no oxide of Hf or Zr could be checked. Other temperatures are nearly unchecked, and the cold values can be much lower still, as Si₃N₄'s was at 100 K.", "at_300_k_w_per_m_k": 0.759, "along_x_y_and_z_at_300_k_w_per_m_k": [0.814, 0.755, 0.708], "by_temperature_w_per_m_k": {"100 K": 0.342, "150 K": 0.503, "200 K": 0.618, "250 K": 0.7, "300 K": 0.759, "400 K": 0.835, "500 K": 0.88, "600 K": 0.907}}, "dielectric_response": {"method": "Perturbation theory in r²SCAN+rVV10 by our DFT code, on a shifted 2×2×2 mesh, with the ions' part from the harmonic modes at Γ. One soft mode can dominate that part in a cell.", "known_error": "These weren't themselves checked against measurements. In 356 oxide cells both constants were a median 2% above those of a method in VASP, whose static constant erred by about 25% against measured oxides. That one was 1.6 to 1.8 times too high for five of nine films with much La or Zr, and only 0.4 to 0.6 of the four highest measured constants, those of Nb₂O₅, SrTa₂O₆, LaLuO₃ and a bismuth borate.", "electronic_dielectric_constant": 3.17, "static_dielectric_constant": 9.86, "mean_born_charges_e": {"Al": 2.69, "O": -1.93, "Pb": 2.72, "Si": 3.14}}, "run_times": ["r²SCAN+rVV10 relaxation, perturbation theory with a field and Allen–Feldman sums in our DFT code (97 atoms): 381 s on 16 vCPUs (AMD EPYC)."]}